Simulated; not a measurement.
{"formula": "Na5AgCl6", "space_group": "C2/m", "property": "refractive index and optical absorption", "method": {"name": "r²SCAN by independent particles, moved to HSE06's gap, without excitons, local fields, phonons or spin–orbit coupling", "program": "dft", "known_error": "In our tests on 54 crystals with direct gaps over 1.2 eV, it missed the refractive index measured below the gap by 3% on average, while Abbe numbers were about a quarter too high, and absorption near the edge was often only half the measured."}, "notes": ["The onsets rest on HSE06's gap, which is too narrow in such halides, and leave out excitons, which lower a real edge and so take back part of that error. In our tests on five, that gap lay from 1.5 eV under the measured edge of absorption to 0.3 above it.", "The remaining notes are on the crystal's structure and ground state.", "r²SCAN puts Cu's and Ag's filled d levels too high, so such a compound's gap is typically 1 to 2 eV too narrow, and can close."], "values": {"refractive_index_at_long_wavelengths": 1.65, "electronic_permittivity": 2.71, "refractive_index_at_589_nm": 1.67, "birefringence_at_long_wavelengths": 0.0, "birefringence_at_589_nm": 0.0, "abbe_number": 46, "onset_of_direct_absorption_at_1_per_μm_eV": 5.8, "onset_above_band_gap_eV": 0.96, "onset_of_direct_absorption_at_10_per_μm_eV": 6.8, "direct_absorption_at_589_nm_per_μm": 0, "efficiency_of_an_ideal_solar_cell_0.5_μm_thick_by_direct_absorption_percent": 0.0}, "structure": {"cell": {"a": 6.855, "b": 11.873, "c": 6.853, "beta": 109.46}, "sites": [["Na", "2a", 0, 0, 0], ["Na", "4g", 0, 0.3348, 0], ["Na", "4h", 0, 0.167, 0.5], ["Ag", "2d", 0, 0.5, 0.5], ["Cl", "4i", 0.25, 0, 0.749], ["Cl", "8j", 0.25, 0.3335, 0.7502]], "relaxed_in": "r²SCAN", "starting_structure": "a calculated one from the Alexandria database"}, "ground_state": {"method": "r²SCAN", "program": "dft", "energy_above_hull_meV_per_atom": 3, "magnetic_order": "none"}, "notes_on_the_results": {"notes": ["Every transition is moved up by 0.94 eV, which makes the least direct gap 4.99 eV, as in HSE06. The band gap in HSE06 is 4.85 eV, and without phonons nothing is absorbed between the two.", "The transition across r²SCAN's least direct gap, at Γ, is forbidden or nearly so: its Kane energy 2|p|²/m is under 0.01 eV. The first transition at that point whose mean Kane energy is 1 eV or more lies 1.23 eV higher.", "Direct absorption that is under 1 per μm, but can still matter in a thick piece, begins at the least direct gap of 4.99 eV.", "Some polarisation reaches 1 per μm at 5.64 eV, and at 6.06 eV all of them do, a spread of 0.43 eV. The first polarisation lies at 45° from c and the last perpendicular to the bc plane, 43° apart.", "Up to 12 eV, the mean ε₂, smoothed by 0.1 eV, has peaks of 2.5 at 7.7 eV and 4.6 at 10.6 eV."]}, "run_times": {"this_property": ["HSE06 single point with band energies (12 atoms, 3×3×3 k-mesh, bands at 5 k-points): 15 s on 16 vCPUs (AMD EPYC).", "r²SCAN single point with independent-particle optics (12 atoms, 4×4×4 k-mesh, 103 bands, k·p interpolation between the k-points): 89 s on 4 vCPUs (Intel Xeon).", "r²SCAN single point with independent-particle optics (12 atoms, 4×4×4 k-mesh, 1 k-point for the optics, 26 empty bands): 22 s on 4 vCPUs (Intel Xeon).", "Together these used 11 vCPU-minutes."]}}